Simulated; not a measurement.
{"material": "Ru(0001) on HfO₂(110) (polar orthorhombic hafnia structure)", "family": "metal films on oxides and halides", "design": {"metal": "Ru(0001)", "substrate": "o-HfO2(110)"}, "interface": "Ru(0001) on HfO₂(110) (polar orthorhombic hafnia structure)", "metal_structure": "hcp", "model": "A clean film on a clean face, at 0 K. It is strained to a common cell with at least six of its atoms to a layer, and never to a smaller one or a multiple of that, even where the two lattices match, so it usually meets the face at many different sites. The work of adhesion is the work to part them, or twice the metal's surface energy if that is less. The contact angle follows from it by the Young–Dupré equation.", "method": "r²SCAN+rVV10 with PAW at 450 eV, in the DFT code. The learned potential PET-MAD searched for the face's reconstruction and the film's placing, and DFT relaxed the lowest that it found, with the ceramic's lower half held and the film's outer layers rigid. There is no dipole correction. Each material's crystal and surface energy, and an insulator's band edges, were calculated once beforehand, and aren't among this design's timed runs.", "check_against_measurements": {"summary": "The work of adhesion was compared with published wetting, mostly read at second hand (Harding 1970, Ogino 1973, Li 1992, Gladkikh 2015, and others). Nearly all is of liquid drops, whose works were divided by 0.78, the median ratio of the liquids' measured tensions to the calculated surface energies. On 46 pairs, changes were 0.73 J/m² off, against 0.84 for predicting none, but changes of substrate alone were no better than predicting none, and Fe, Co and Ni on silica came out about 1 J/m² too low. So the least change is supported only for a change of metal. A single contact angle, fitted to all pairs, does better, at 0.60. Pairs that reacted in the laboratory were left out, though some are allowed here, such as Ti on MgO. The angle was not scored, and the height and the barrier are unchecked. Three pairs that were found later, on Y₂O₃ and BaTiO₃, were missed by 0.4 to 0.6 J/m², and leave those figures nearly as they are. Only 16 of the listed crystals were compared, so the rest are unchecked, as are films of Sb, Bi and compounds.", "properties": {"work of adhesion": {"bar": "missed, with an error in a change of 0.73 J/m² where at most 0.45 was allowed, and 73% of signs right where 80% were needed", "least_change_taken_as_resolved": "0.8 J/m²"}}, "failed": {"a work of adhesion's change between two substrates": "an error in a change of 0.68 J/m², against a bar of 0.45 and 0.60 for predicting no change"}}, "known_limit": "The work to part is the strained film's, while the metal's surface energy is the unstrained one. The contact angle, the cap on the work of adhesion and any interface energy therefore mix the two, and may be biased where the strain changes the film's area by over 5%, as it does in this cell. The size of that bias wasn't calculated.", "work_of_adhesion_J_per_m2": 1.99, "work_to_part_J_per_m2": 1.99, "work_to_part_before_sides_relax_J_per_m2": 2.47, "work_to_part_by_PET_MAD_J_per_m2": 1.41, "given_back_as_sides_relax_J_per_m2": {"film": 0.12, "ceramic": 0.36}, "contact_angle_degrees": 113, "metal_surface_energy_J_per_m2": 3.24, "ceramic_surface_energy_mean_of_both_faces_J_per_m2": 2.02, "first_layer_above_highest_ceramic_atom_angstrom": 2.08, "first_layer_to_nearest_ceramic_atom": {"Ru–O": {"least_angstrom": 2.08, "mean_angstrom": 2.59, "film_atoms": 11, "film_atoms_near_the_least": 6, "near_means_within_angstrom": 0.35}, "Ru–Hf": {"least_angstrom": 2.65, "mean_angstrom": 3.07, "film_atoms": 11, "film_atoms_near_the_least": 4, "near_means_within_angstrom": 0.35}}, "in_the_top_angstrom_of_a_cell_of_the_bare_face": "4 O and 2 Hf", "area_angstrom2": 73.1, "film_principal_strains": [0.0574, -0.0008], "angle_as_laid_between_film_shortest_in_plane_bond_and_face_shortest_repeat_degrees": 13.5, "k_mesh": [4, 3, 1], "electron_barrier_with_HSE06_edges_eV": 2.91, "ceramic_HSE06_gap_on_its_mesh_eV": 6.14, "barrier_range_over_the_middle_atoms_eV": 0.39, "barrier_definition": "The bulk's HSE06 conduction edge, lined up on the electrostatic potential at the slab's middle atoms, less the slab's r²SCAN+rVV10 Fermi level. The range is the span of those atoms' line-ups. That span is between single sites of a thin, relaxed slab, and isn't the mean's error. In 173 test designs the innermost atoms alone moved the mean by at most about 0.25 eV.", "bulk_HSE06_and_r2SCAN_edges_seconds_on_16_CPUs": 103, "crystals": ["HfO₂ is indexed in Pca21, with a = 5.230 Å, b = 5.018 Å, c = 5.045 Å, as DFT relaxed it. It started from the Materials Project's entry mp-685097, which PET-MAD relaxed first."], "structure_relaxed_by_PET_MAD": {"cell_angstrom": [[-7.248, 0.0, 0.0], [0.0, -10.09, 0.0], [0.0, 0.0, 28.836]], "elements": ["O", "O", "O", "O", "O", "O", "Hf", "Hf", "Hf", "Hf", "O", "O", "O", "O", "Hf", "Hf", "Hf", "Hf", "O", "O", "O", "O", "O", "O", "O", "O", "O", "O", "O", "O", "Hf", "Hf", "Hf", "Hf", "O", "O", "O", "O", "Hf", "Hf", "Hf", "Hf", "O", "O", "O", "O", "O", "O", "O", "O", "O", "O", "O", "O", "Hf", "Hf", "Hf", "Hf", "O", "O", "O", "O", "Hf", "Hf", "Hf", "Hf", "O", "O", "O", "O", "O", "O", "Ru", "Ru", "Ru", "Ru", "Ru", "Ru", "Ru", "Ru", "Ru", "Ru", "Ru", "Ru", "Ru", "Ru", "Ru", "Ru", "Ru", "Ru", "Ru", "Ru", "Ru", "Ru", "Ru", "Ru", "Ru", "Ru", "Ru", "Ru", "Ru", "Ru", "Ru", "Ru", "Ru", "Ru", "Ru", "Ru", "Ru", "Ru", "Ru", "Ru", "Ru", "Ru", "Ru", "Ru"], "positions_angstrom": [[-2.454, -3.844, 5.5], [-2.454, -8.888, 5.5], [-6.848, -1.65, 5.515], [-6.848, -6.695, 5.515], [-2.361, -1.231, 5.672], [-2.361, -6.276, 5.672], [-4.039, -5.038, 5.947], [-4.039, -10.083, 5.947], [-0.706, -5.118, 5.973], [-0.706, -0.073, 5.973], [-5.944, -4.218, 6.04], [-5.944, -9.263, 6.04], [-4.441, -1.812, 6.796], [-4.441, -6.856, 6.796], [-2.484, -2.536, 7.228], [-2.484, -7.581, 7.228], [-6.286, -2.503, 7.247], [-6.286, -7.548, 7.247], [-0.796, -3.778, 7.596], [-0.796, -8.823, 7.596], [-3.631, -4.327, 7.706], [-3.631, -9.372, 7.706], [-0.757, -1.235, 7.702], [-0.757, -6.28, 7.702], [-5.897, -3.79, 9.059], [-5.897, -8.834, 9.059], [-3.083, -1.828, 9.101], [-3.083, -6.873, 9.101], [-5.81, -1.258, 9.154], [-5.81, -6.303, 9.154], [-0.362, -5.029, 9.394], [-0.362, -10.074, 9.394], [-4.152, -5.066, 9.566], [-4.152, -0.022, 9.566], [-2.184, -4.352, 9.977], [-2.184, -9.397, 9.977], [-0.674, -1.815, 10.437], [-0.687, -6.86, 10.426], [-5.971, -2.535, 10.838], [-5.99, -7.576, 10.846], [-2.481, -2.525, 11.0], [-2.499, -7.575, 10.994], [-4.304, -3.789, 11.248], [-4.331, -8.836, 11.234], [-7.037, -4.333, 11.301], [-7.07, -9.359, 11.297], [-4.189, -1.274, 11.323], [-4.216, -6.314, 11.336], [-2.111, -3.772, 12.719], [-2.206, -8.826, 12.738], [-6.483, -1.79, 12.699], [-6.551, -6.847, 12.721], [-2.018, -1.262, 12.84], [-2.054, -6.311, 12.786], [-3.809, -5.049, 13.027], [-3.86, -10.113, 13.041], [-0.36, -5.063, 13.133], [-0.371, -0.017, 13.13], [-5.623, -4.393, 13.643], [-5.68, -9.375, 13.615], [-4.106, -1.837, 14.128], [-4.189, -6.808, 14.189], [-2.16, -2.569, 14.528], [-2.243, -7.6, 14.488], [-5.972, -2.557, 14.529], [-6.055, -7.612, 14.563], [-0.456, -3.744, 14.782], [-0.625, -8.839, 14.768], [-3.077, -4.381, 14.925], [-3.358, -9.391, 14.946], [-0.274, -1.232, 14.943], [-0.513, -6.35, 14.901], [-8.531, -9.037, 16.994], [-5.963, -8.132, 17.192], [-10.678, -7.171, 17.073], [-9.366, -11.808, 17.153], [-6.783, -10.974, 16.965], [-11.141, -9.808, 16.917], [-10.058, -14.547, 16.978], [-7.397, -13.691, 16.971], [-11.969, -12.727, 17.074], [-7.925, -16.384, 16.985], [-5.349, -15.475, 17.074], [-9.702, -10.177, 19.068], [-7.104, -9.409, 19.088], [-11.646, -8.446, 19.12], [-10.39, -13.048, 19.099], [-7.7, -12.099, 19.077], [-5.079, -11.107, 19.016], [-11.006, -15.708, 19.094], [-8.425, -14.857, 19.029], [-5.792, -13.934, 19.064], [-9.033, -7.497, 19.04], [-6.42, -16.614, 19.111], [-8.625, -9.032, 21.208], [-5.989, -8.115, 21.208], [-10.602, -7.198, 21.208], [-9.284, -11.784, 21.208], [-6.648, -10.867, 21.208], [-11.261, -9.95, 21.208], [-9.943, -14.536, 21.208], [-7.307, -13.618, 21.208], [-11.92, -12.701, 21.208], [-7.966, -16.37, 21.208], [-5.33, -15.453, 21.208], [-9.723, -10.255, 23.336], [-7.087, -9.338, 23.336], [-11.7, -8.421, 23.336], [-10.382, -13.007, 23.336], [-7.746, -12.09, 23.336], [-5.11, -11.172, 23.336], [-11.041, -15.759, 23.336], [-8.405, -14.842, 23.336], [-5.77, -13.924, 23.336], [-9.064, -7.504, 23.336], [-6.428, -16.676, 23.336]]}, "structure_relaxed_by_DFT": {"cell_angstrom": [[-7.248, 0.0, 0.0], [0.0, -10.09, 0.0], [0.0, 0.0, 28.836]], "elements": ["O", "O", "O", "O", "O", "O", "Hf", "Hf", "Hf", "Hf", "O", "O", "O", "O", "Hf", "Hf", "Hf", "Hf", "O", "O", "O", "O", "O", "O", "O", "O", "O", "O", "O", "O", "Hf", "Hf", "Hf", "Hf", "O", "O", "O", "O", "Hf", "Hf", "Hf", "Hf", "O", "O", "O", "O", "O", "O", "O", "O", "O", "O", "O", "O", "Hf", "Hf", "Hf", "Hf", "O", "O", "O", "O", "Hf", "Hf", "Hf", "Hf", "O", "O", "O", "O", "O", "O", "Ru", "Ru", "Ru", "Ru", "Ru", "Ru", "Ru", "Ru", "Ru", "Ru", "Ru", "Ru", "Ru", "Ru", "Ru", "Ru", "Ru", "Ru", "Ru", "Ru", "Ru", "Ru", "Ru", "Ru", "Ru", "Ru", "Ru", "Ru", "Ru", "Ru", "Ru", "Ru", "Ru", "Ru", "Ru", "Ru", "Ru", "Ru", "Ru", "Ru", "Ru", "Ru", "Ru", "Ru"], "positions_angstrom": [[-2.454, -3.844, 5.5], [-2.454, -8.888, 5.5], [-6.848, -1.65, 5.515], [-6.848, -6.695, 5.515], [-2.361, -1.231, 5.672], [-2.361, -6.276, 5.672], [-4.039, -5.038, 5.947], [-4.039, -10.083, 5.947], [-0.706, -5.118, 5.973], [-0.706, -0.073, 5.973], [-5.944, -4.218, 6.04], [-5.944, -9.263, 6.04], [-4.441, -1.812, 6.796], [-4.441, -6.856, 6.796], [-2.484, -2.536, 7.228], [-2.484, -7.581, 7.228], [-6.286, -2.503, 7.247], [-6.286, -7.548, 7.247], [-0.796, -3.778, 7.596], [-0.796, -8.823, 7.596], [-3.631, -4.327, 7.706], [-3.631, -9.372, 7.706], [-0.757, -1.235, 7.702], [-0.757, -6.28, 7.702], [-5.897, -3.79, 9.059], [-5.897, -8.834, 9.059], [-3.083, -1.828, 9.101], [-3.083, -6.873, 9.101], [-5.81, -1.258, 9.154], [-5.81, -6.303, 9.154], [-0.362, -5.029, 9.394], [-0.362, -10.074, 9.394], [-4.152, -5.066, 9.566], [-4.152, -0.022, 9.566], [-2.184, -4.352, 9.977], [-2.184, -9.397, 9.977], [-0.675, -1.832, 10.408], [-0.685, -6.876, 10.398], [-5.971, -2.534, 10.836], [-5.987, -7.574, 10.844], [-2.48, -2.521, 11.003], [-2.495, -7.568, 10.993], [-4.308, -3.788, 11.243], [-4.329, -8.833, 11.224], [-7.022, -4.349, 11.288], [-7.05, -9.375, 11.282], [-4.194, -1.273, 11.311], [-4.214, -6.313, 11.332], [-2.102, -3.781, 12.688], [-2.186, -8.832, 12.698], [-6.501, -1.81, 12.68], [-6.547, -6.846, 12.694], [-2.004, -1.267, 12.805], [-2.043, -6.314, 12.762], [-3.806, -5.048, 13.03], [-3.846, -10.117, 13.03], [-0.36, -5.057, 13.129], [-0.367, -0.029, 13.116], [-5.623, -4.415, 13.653], [-5.666, -9.4, 13.598], [-4.104, -1.873, 14.054], [-4.173, -6.828, 14.183], [-2.164, -2.56, 14.507], [-2.225, -7.608, 14.449], [-5.965, -2.559, 14.518], [-6.047, -7.632, 14.526], [-0.462, -3.735, 14.761], [-0.611, -8.839, 14.73], [-3.063, -4.384, 14.892], [-3.304, -9.418, 14.904], [-0.27, -1.233, 14.922], [-0.51, -6.354, 14.877], [-8.545, -9.043, 16.972], [-5.946, -8.118, 17.13], [-10.723, -7.193, 17.016], [-9.355, -11.816, 17.102], [-6.766, -10.949, 16.952], [-11.154, -9.836, 16.902], [-10.034, -14.541, 16.956], [-7.401, -13.68, 16.951], [-11.949, -12.727, 17.034], [-7.923, -16.38, 16.971], [-5.34, -15.456, 17.035], [-9.702, -10.209, 19.036], [-7.082, -9.356, 19.051], [-11.67, -8.429, 19.074], [-10.376, -13.013, 19.057], [-7.72, -12.09, 19.039], [-5.085, -11.133, 18.981], [-11.016, -15.733, 19.03], [-8.417, -14.846, 19.008], [-5.773, -13.912, 19.031], [-9.05, -7.494, 18.997], [-6.42, -16.647, 19.056], [-8.629, -9.031, 21.116], [-5.993, -8.114, 21.116], [-10.606, -7.196, 21.116], [-9.288, -11.782, 21.116], [-6.652, -10.865, 21.116], [-11.264, -9.948, 21.116], [-9.947, -14.534, 21.116], [-7.311, -13.617, 21.116], [-11.923, -12.7, 21.116], [-7.97, -16.369, 21.116], [-5.334, -15.452, 21.116], [-9.727, -10.254, 23.244], [-7.091, -9.336, 23.244], [-11.704, -8.419, 23.244], [-10.386, -13.006, 23.244], [-7.75, -12.088, 23.244], [-5.114, -11.171, 23.244], [-11.045, -15.757, 23.244], [-8.409, -14.84, 23.244], [-5.773, -13.923, 23.244], [-9.068, -7.502, 23.244], [-6.432, -16.674, 23.244]]}, "run_times": ["search of a film's placings with PET-MAD (116 atoms): 91 s on 16 vCPUs (AMD EPYC).", "r²SCAN+rVV10 relaxation of a slab, 5 runs (44 to 116 atoms): 50 to 961 s each on 16 vCPUs (AMD EPYC, Intel Xeon).", "r²SCAN+rVV10 levels of a slab (116 atoms): 277 s on 16 vCPUs (Intel Xeon)."]}